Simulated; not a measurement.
{"formula": "CsPuVSe4", "space_group": "P2_1/m", "property": "electric field gradients and quadrupole couplings", "method": {"name": "r²SCAN+rVV10", "program": "dft", "known_error": "In our tests on 74 crystals, none a known magnet or with a U, 83 quadrupole couplings lay typically 10% from the measured ones, but small ones can be far off, and in four salts with nearly degenerate d orbitals Fe's Mössbauer splittings were mostly 1.6 to 3 times too large."}, "notes": ["The gradients are for atoms at rest. Vzz is the tensor's principal value of largest size. A coupling is the size of eQVzz/h, for the isotope's tabulated quadrupole moment Q (Stone, IAEA, INDC(NDS)-0833, 2021). A site's number counts its element's sites in the structure's order.", "Spin–orbit coupling is left out, which can move the gradients at and beside Pu. In our tests it moved some heavy elements' by next to nothing, and Bi's in Bi₂Se₃ by over half.", "The gradients are those of the magnetic state, whose order, uneven filling of the orbitals or slight distortion can give a site a gradient or an asymmetry that the structure's symmetry forbids. Where it makes a site's atoms differ, the largest is given. An NQR line leaves out the hyperfine field of that order, which would split it.", "The remaining notes are on the crystal's structure and ground state.", "A partly filled 5f shell has several states in r²SCAN, and a calculation can end in one that is up to 0.1 eV per atom above the lowest, with another gap and another ranking of the magnetic orders.", "r²SCAN puts the filled 5f levels of plutonium too high and the empty ones too low, so the real gap may be much wider than r²SCAN's.", "r²SCAN+rVV10 can choose the wrong magnetic order, or give one to a crystal that really has none."], "caution": "Some of these results are doubtful; see the notes after them.", "structure": {"cell": {"a": 6.703, "b": 6.926, "c": 9.724, "beta": 109.33}, "sites": [["Cs", "2e", 0.2454, 0.25, 0.4409], ["Pu", "2e", 0.2771, 0.25, 0.9519], ["V", "2e", 0.7186, 0.25, 0.8346], ["Se", "2e", 0.9121, 0.25, 0.6776], ["Se", "2e", 0.9257, 0.25, 0.0731], ["Se", "4f", 0.4811, 0.5086, 0.7951]], "relaxed_in": "r²SCAN+rVV10", "starting_structure": "a calculated one from the Alexandria database"}, "values": {"sites": {"Cs": {"Vzz_1e21_V_per_m2": 4.56, "asymmetry": 0.98, "isotope": "133Cs", "quadrupole_coupling_size_MHz": 0.378, "highest_NQR_line_MHz": 0.073}, "Pu": {"Vzz_1e21_V_per_m2": null}, "V": {"Vzz_1e21_V_per_m2": -5.2, "asymmetry": 0.19, "Vzz_axis": "along a", "isotope": "51V", "quadrupole_coupling_size_MHz": 6.53, "highest_NQR_line_MHz": 1.39}, "Se1": {"Vzz_1e21_V_per_m2": -2.87, "asymmetry": 0.94}, "Se2": {"Vzz_1e21_V_per_m2": 6.35, "asymmetry": 0.72}, "Se3": {"Vzz_1e21_V_per_m2": 2.62, "asymmetry": 0.23}}}, "ground_state": {"method": "r²SCAN+rVV10", "program": "dft", "energy_above_hull_meV_per_atom": 59, "magnetic_order": "ferromagnetic", "kind_of_order_is_decided_in_this_method": false}, "notes_on_the_results": {"notes": ["In 10²¹ V/m², Vzz comes out as +35.6 (asymmetry 0.33) at Pu. That isn't given as a value, since the f shell may be partly filled, and this calculation can't be relied on for which of its orbitals are filled.", "By Löwdin's projections, V's d orbitals hold 3.73 electrons, and dxy + dx²−y² − (dxz + dyz)/2 − dz² is −0.24, with z along the axis of Vzz. These counts move charge from anions to cations, so they compare only between sites with like neighbours, and to about 0.03 electron. A positive imbalance makes Vzz more positive, but uneven p orbitals, which aren't counted, often outweigh it.", "Where the asymmetry is near 1, Vzz's sign and axis say little.", "The remaining notes are on the crystal's structure and ground state.", "The ground state's moments on plutonium are the spins alone, without the orbital moments that spin–orbit coupling brings. The real moments on plutonium, and their order, may be quite different, or they may vanish.", "The magnetic order is undecided, since the lowest states are too close to rank with confidence."]}, "run_times": {"this_property": ["r²SCAN+rVV10 single point with electric field gradients (14 atoms, 96 k-points, spin-polarised): 1.9 min on 16 vCPUs (Intel Xeon).", "r²SCAN+rVV10 single point (14 atoms, 96 k-points, spin-polarised): 1.9 min on 16 vCPUs (Intel Xeon).", "Together these used 60 vCPU-minutes."]}}